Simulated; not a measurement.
{"formula": "Pb2Cu(OH)4Cl2", "space_group": "P4mm", "property": "phonon spectrum", "method": {"name": "harmonic phonons by finite displacements in r²SCAN+rVV10", "program": "The DFT code for the forces and phonopy 4.13 for the interpolation, with our own scripts for the force constants and sums", "known_error": "In our tests of r²SCAN on magnetic insulators, mostly with a U, the highest optical frequency at Γ, without any longitudinal shift, was typically 1% from the measured one and at worst 35% (17 crystals), and the entropy, which lacks the spins' part, up to 22% too low (4)."}, "notes": ["The force constants are from frozen waves at 6 distinct wavevectors, on a superlattice that is at least 10 Å across.", "The LO–TO splitting is from Born charges and ε∞ found by perturbation theory with PBEsol+U, on the crystal as relaxed in PBEsol+U, with a U of 7 eV on Cu, so the longitudinal modes and the highest frequency are less sure than the rest.", "The optical frequencies at Γ are without the shift of the longitudinal modes.", "The sums over the modes are given whether or not the crystal survives to each temperature, and leave out anharmonicity, thermal expansion and the spins' part.", "An instability between the calculated wavevectors could be missed, as could a weak one to a uniform strain.", "The Debye temperature is that of a Debye spectrum with the same mean frequency, and can lie far from the usual one, which rests on the sound waves.", "The dispersion's lines are in the reciprocal axes of the conventional cell, and run from Γ up to the wave that doubles the primitive cell. A point with * is interpolated, which is least sure for the lowest branches, and can make a real mode imaginary. At ζ = 0 the longitudinal modes have their shift for that direction.", "The vibrations are calculated without spin–orbit coupling, which can shift them with such heavy atoms.", "The remaining notes are on the crystal's structure and ground state.", "r²SCAN binds monovalent Cu in oxides too weakly against divalent Cu and the metal, by about 0.1 eV for each Cu atom in our test against measurement. So it makes Cu₂O unstable against CuO and Cu, though the real one is stable. r²SCAN binds monovalent Cu in halides too weakly against divalent Cu and the metal, by 0.3 to 0.5 eV for each Cu atom in our tests against measurement. So it makes the real CuCl, CuBr and CuI unstable, and halides with less Cu too stable.", "Without a U, the gap in r²SCAN+rVV10 of a compound with moments on an open d shell can be several times too narrow.", "r²SCAN+rVV10 can choose the wrong magnetic order, or give one to a crystal that really has none."], "structure": {"cell": {"a": 5.838, "c": 5.455}, "sites": [["Pb", "2c", 0.5, 0, 0], ["Cu", "1a", 0, 0, 0.3008], ["O", "4d", 0.235, 0.235, 0.2415], ["H", "4d", 0.3, 0.3, 0.3902], ["Cl", "1a", 0, 0, 0.7623], ["Cl", "1b", 0.5, 0.5, 0.6938]], "relaxed_in": "r²SCAN+rVV10", "starting_structure": "a measured one from the Crystallography Open Database"}, "values": {"has_imaginary_modes": false, "highest_frequency_cm-1": 3658, "optical_frequencies_at_gamma_cm-1": [72, 72, 76, 91, 91, 108, 108, 119, 134, 138, 138, 184, 189, 241, 249, 249, 315, 316, 316, 362, 388, 449, 449, 472, 628, 690, 690, 704, 799, 799, 858, 879, 3591, 3597, 3597, 3627], "highest_longitudinal_frequency_at_gamma_cm-1": 3658, "frequencies_at_zone_boundary_cm-1": {"Z": [27, 27, 64, 73, 73, 74, 100, 100, 112, 112, 134, 134, 136, 141, 189, 206, 240, 246, 246, 315, 316, 316, 376, 391, 449, 449, 474, 628, 690, 690, 702, 799, 799, 869, 878, 3592, 3597, 3597, 3653], "M": [39, 50, 50, 65, 79, 87, 103, 103, 121, 126, 126, 144, 158, 158, 180, 228, 233, 273, 286, 286, 333, 337, 337, 386, 440, 450, 450, 651, 732, 732, 740, 789, 789, 816, 853, 3595, 3599, 3599, 3628], "A": [40, 46, 46, 65, 74, 78, 99, 99, 110, 120, 120, 154, 154, 154, 188, 231, 233, 268, 289, 289, 333, 338, 338, 388, 437, 448, 448, 650, 730, 730, 744, 790, 790, 813, 847, 3595, 3598, 3598, 3628], "X": [43, 44, 46, 54, 70, 83, 91, 104, 115, 118, 132, 135, 140, 157, 182, 208, 236, 240, 295, 309, 311, 351, 364, 376, 429, 456, 475, 638, 697, 704, 748, 788, 820, 834, 852, 3592, 3598, 3606, 3627], "R": [48, 50, 56, 57, 64, 80, 101, 106, 108, 113, 120, 133, 146, 169, 193, 204, 236, 238, 295, 309, 309, 352, 354, 375, 429, 454, 473, 638, 697, 704, 747, 788, 819, 832, 850, 3592, 3598, 3603, 3633]}, "dispersion_cm-1": {"(ζ, 0, 0)": {"ζ = 0": [0, 0, 0, 72, 74, 76, 91, 101, 108, 119, 134, 134, 138, 155, 184, 189, 241, 249, 253, 315, 316, 360, 362, 388, 449, 456, 472, 628, 690, 704, 705, 799, 800, 858, 879, 3591, 3597, 3608, 3627], "ζ = 1/4*": [21, 25, 51, 63, 66, 82, 90, 106, 110, 118, 131, 136, 137, 156, 183, 199, 237, 246, 266, 311, 333, 342, 363, 383, 441, 456, 474, 633, 691, 706, 724, 794, 808, 850, 866, 3592, 3598, 3607, 3627], "ζ = 1/2": [43, 44, 46, 54, 70, 83, 91, 104, 115, 118, 132, 135, 140, 157, 182, 208, 236, 240, 295, 309, 311, 351, 364, 376, 429, 456, 475, 638, 697, 704, 748, 788, 820, 834, 852, 3592, 3598, 3606, 3627]}, "(ζ, ζ, 0)": {"ζ = 0": [0, 0, 0, 72, 74, 76, 91, 101, 108, 119, 134, 134, 138, 155, 184, 189, 241, 249, 253, 315, 316, 360, 362, 388, 449, 456, 472, 628, 690, 704, 705, 799, 800, 858, 879, 3591, 3597, 3608, 3627], "ζ = 1/4*": [29, 39, 57, 66, 73, 79, 96, 103, 118, 118, 131, 133, 145, 156, 182, 209, 234, 256, 266, 318, 327, 343, 359, 374, 444, 450, 468, 639, 707, 710, 728, 793, 806, 842, 857, 3593, 3598, 3604, 3627], "ζ = 1/2": [39, 50, 50, 65, 79, 87, 103, 103, 121, 126, 126, 144, 158, 158, 180, 228, 233, 273, 286, 286, 333, 337, 337, 386, 440, 450, 450, 651, 732, 732, 740, 789, 789, 816, 853, 3595, 3599, 3599, 3628]}, "(0, 0, ζ)": {"ζ = 0": [0, 0, 0, 72, 72, 76, 91, 91, 108, 108, 131, 138, 138, 146, 189, 213, 241, 249, 249, 315, 316, 316, 375, 388, 449, 449, 474, 628, 690, 690, 704, 799, 799, 858, 881, 3591, 3597, 3597, 3658], "ζ = 1/4*": [20, 20, 44, 73, 73, 75, 95, 95, 110, 110, 135, 136, 136, 142, 189, 210, 240, 248, 248, 315, 316, 316, 375, 390, 449, 449, 474, 628, 690, 690, 703, 799, 799, 864, 880, 3592, 3597, 3597, 3656], "ζ = 1/2": [27, 27, 64, 73, 73, 74, 100, 100, 112, 112, 134, 134, 136, 141, 189, 206, 240, 246, 246, 315, 316, 316, 376, 391, 449, 449, 474, 628, 690, 690, 702, 799, 799, 869, 878, 3592, 3597, 3597, 3653]}}, "density_of_states": {"bin_width_cm-1": 200, "percent_of_modes": [39, 23, 8, 13, 7, 0, 0, 0, 0, 0, 0, 0, 0, 0, 0, 0, 0, 6, 5]}, "mean_frequency_cm-1": 668, "mean_frequency_by_element_cm-1": {"Pb": 76, "Cu": 201, "O": 399, "H": 1622, "Cl": 127}, "debye_temperature_of_the_mean_frequency_K": 1282, "widest_gap_cm-1": 2710, "branch_groups": [{"branches": 14, "range_cm-1": [0, 169], "kinetic_energy_percent": {"Pb": 41, "Cl": 36, "Cu": 15}}, {"branches": 10, "range_cm-1": [180, 391], "kinetic_energy_percent": {"O": 79}}, {"branches": 3, "range_cm-1": [429, 475], "kinetic_energy_percent": {"O": 78, "Cu": 16}}, {"branches": 1, "range_cm-1": [628, 651], "kinetic_energy_percent": {"H": 94}}, {"branches": 3, "range_cm-1": [690, 748], "kinetic_energy_percent": {"H": 91}}, {"branches": 4, "range_cm-1": [787, 881], "kinetic_energy_percent": {"H": 94}}, {"branches": 3, "range_cm-1": [3591, 3608], "kinetic_energy_percent": {"H": 94}}, {"branches": 1, "range_cm-1": [3627, 3658], "kinetic_energy_percent": {"H": 94}}], "zero_point_energy_meV_per_atom": 124.3, "vibrational_free_energy_meV_per_atom": {"50 K": 124, "100 K": 121, "200 K": 107, "298 K": 87, "600 K": -9, "1000 K": -185}, "vibrational_entropy_J_per_K_mol_atoms": {"50 K": 3.3, "100 K": 8.4, "200 K": 16.8, "298 K": 23.2, "600 K": 36.7, "1000 K": 47.6}, "isochoric_heat_capacity_J_per_K_mol_atoms": {"50 K": 5.3, "100 K": 9.7, "200 K": 14.6, "298 K": 17.4, "600 K": 20.7, "1000 K": 22.1}, "isochoric_specific_heat_at_298_K_J_per_g_K": 0.367, "mean_on_site_force_constant_N_per_m": {"Pb": 106, "Cu": 217, "O": 362, "H": 264, "Cl": 39}, "rms_displacement_along_one_axis_at_298_K_Å": {"Pb": 0.113, "Cu": 0.106, "O": 0.117, "H": 0.178, "Cl": 0.138}, "rms_displacement_along_one_axis_at_0_K_Å": {"Pb": 0.037, "Cu": 0.045, "O": 0.063, "H": 0.141, "Cl": 0.065}, "rms_displacement_by_axis_at_298_K_Å": {"Pb": {"c": 0.122, "perpendicular to c": 0.108}, "Cu": {"c": 0.119, "perpendicular to c": 0.099}, "O": {"c": 0.133, "perpendicular to c": 0.108}, "H": {"c": 0.175, "perpendicular to c": 0.18}, "Cl": {"c": 0.125, "perpendicular to c": 0.145}}}, "measured": ["Measured: highest zone-centre phonon 3525 cm⁻¹ (Raman microprobe at 633 nm)."], "ground_state": {"method": "r²SCAN+rVV10", "program": "dft", "energy_above_hull_meV_per_atom": 5, "magnetic_order": "antiferromagnetic"}, "notes_on_the_results": {"notes": ["The zone's boundary is listed only where a wave doubles the cell. The softest mode there has 80% of its kinetic energy on Pb, and moves the atoms mostly perpendicular to c. Pb moves furthest.", "The forces are those of its calculated antiferromagnetic order at 0 K."]}, "run_times": {"this_property": ["r²SCAN+rVV10 single point, 61 runs (spin-polarised): from 16 s (26 atoms, 4×4×4 k-mesh) to 45 s (52 atoms, 32 k-points) on 16 vCPUs (AMD EPYC), summing to 31 min.", "PBEsol+U single point, 2 runs (26 atoms, 3×3×3 k-mesh, spin-polarised): 12 to 14 s each on 4 vCPUs (AMD EPYC).", "PBEsol+U search for the lowest filling of the orbitals (26 atoms, 2×2×2 k-mesh, spin-polarised, light settings): 12 s on 4 vCPUs (AMD EPYC).", "PBEsol+U relaxation, 2 runs (26 atoms, spin-polarised): 14 s (5×5×5 k-mesh, 2 steps) and 17 s (3×3×3 k-mesh, 8 steps) on 16 vCPUs (AMD EPYC).", "PBEsol+U single point with band energies, 2 runs (26 atoms, 5×5×5 k-mesh, spin-polarised): 15 s (bands at 8 k-points) and 19 s (bands at 31 k-points) on 16 vCPUs (AMD EPYC).", "PBEsol+U DFPT permittivity and Born charges with their ground state (26 atoms, 75 k-points, further k-points of its own for the field's response, spin-polarised): 44 s on 16 vCPUs (AMD EPYC).", "phonopy, phonon spectrum and thermal properties from given force constants (13 atoms): 2 s on 4 vCPUs (AMD EPYC).", "phonopy, phonon density of states from given force constants (13 atoms): 2 s on 4 vCPUs (AMD EPYC).", "phonopy, phonon dispersion from given force constants (13 atoms): 1 s on 4 vCPUs (AMD EPYC).", "Together these used 8.8 vCPU-hours."]}}